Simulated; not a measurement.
{"formula": "MgZnSe2", "space_group": "Pmn2_1", "property": "point defect", "of": {"defect": "Se vacancy", "site": ["Se", "2a", 0, 0.4262, 0.129]}, "method": {"name": "r²SCAN+rVV10 supercell at one k-point, searched from several starting structures in PBEsol, corrected for its size, and set against HSE06's band edges", "program": "VASP 6.6.1, with our DFT code for the band edges and the permittivity, and pydefect 0.10.1 for the correction", "known_error": "Seven anion vacancies' levels were 0.6 eV from measured ones on average; formation energies were 0.5 eV off for Schottky and Frenkel pairs, nearly all in halides, and a like calculation of neutral oxygen vacancies was 0.8 eV off."}, "notes": ["Charges from +2 to −4 were calculated, in a supercell of 48 atoms whose images lie 9.8 Å apart. There, at one mean-value k-point, away from Γ, VASP relaxed 21 defect structures with PBEsol, and then, with r²SCAN+rVV10, the best at each charge that the defect held. A relaxation stops, often at its first step in the second functional, once it is predicted to gain under 4 meV more in the first or 8 meV in the second, and that gain is counted. One that runs out of steps may have up to 50 meV left. The size correction (after Kumagai and Oba) uses a static permittivity of 7.6 to 8.2 by axis. Of two sites it is on the one that is lowest at a charge of +2, by 0.11 eV in PBEsol. Its other charges were started only there, and on another site its levels may differ.", "The remaining notes are on the crystal's structure and ground state.", "The gap in r²SCAN+rVV10 is typically 20 to 30% too narrow, by our tests."], "caution": "Some of these results are doubtful; see the notes after them.", "values": {"host_band_gap_eV": 3.01, "stable_charges": [2, 0, -2], "further_charges_may_be_stable": true, "transition_levels": [{"charges": "+2/0", "above_valence_band_eV": 1.51, "below_conduction_band_eV": 1.5}, {"charges": "0/-2", "above_valence_band_eV": 2.83, "below_conduction_band_eV": 0.18}], "formation_energy_with_fermi_level_at_valence_band_top_eV": {"+2": -0.72, "+1": 1.07, "0": 2.31, "-1": 5.17, "-2": 7.97, "-3": 11.96}, "formation_energy_with_fermi_level_in_mid_gap_eV": 2.29, "growth_for_these_energies": {"favours_the_defect": "most", "chemical_potentials_from_elements_at_0_K_eV": {"Se": -1.66}, "in_equilibrium_with": ["the phases into which the crystal would decompose, in its place", "elemental Zn", "solid ZnSe from the Materials Project"]}, "opposite_growth": {"chemical_potentials_from_elements_at_0_K_eV": {"Se": -0.07}, "in_equilibrium_with": ["the phases into which the crystal would decompose, in its place", "solid MgSe from the Materials Project", "solid MgSe₂ from the Materials Project"], "adds_to_formation_energy_eV": 1.59}, "capture_of_a_carrier": {"charge_before": 1, "captures": "electron", "zero_phonon_line_eV": 1.78, "relaxation_energy_eV": 1.29, "mean_phonon_energy_meV": 12, "huang_rhys_factor": 104.9, "classical_barrier_to_nonradiative_capture_eV": 0.05, "emission_peak_if_radiative_eV": null, "emission_width_at_300_K_eV": null}}, "structure": {"cell": {"a": 4.079, "b": 7.131, "c": 6.657}, "sites": [["Mg", "2a", 0, 0.0864, 0], ["Zn", "2a", 0, 0.4209, 0.499], ["Se", "2a", 0, 0.0958, 0.6168], ["Se", "2a", 0, 0.4262, 0.129]], "relaxed_in": "r²SCAN+rVV10", "starting_structure": "a calculated one from the Alexandria database"}, "ground_state": {"method": "r²SCAN+rVV10", "program": "our DFT code", "energy_above_hull_meV_per_atom": 27, "magnetic_order": "none"}, "notes_on_the_results": {"notes": ["Aligned by the mean electrostatic potential, HSE06's valence-band top lies 0.34 eV below r²SCAN+rVV10's, and its conduction-band bottom 0.18 eV above r²SCAN+rVV10's, whose gap is 2.50 eV with the supercell's settings. Unless it is said below, a deep level stays put while those edges move, so its depth changes by that edge's shift.", "The level (+2/0) takes more than one electron at once (negative U), and there the charge +1 lies 0.28 eV higher. The level (0/−2) takes more than one electron at once, but there the charge −1 lies 0.04 eV higher, so near that a negative U isn't shown.", "At a charge of +2, its 3 nearest Zn (at first 2.47 Å away) move about 0.65 Å outwards, and its nearest Mg (at first 2.57 Å away) moves about 0.55 Å outwards. At a charge of 0, its 3 nearest Zn (at first 2.47 Å away) move by up to 0.6 Å outwards and 0.7 Å inwards, and its nearest Mg (at first 2.57 Å away) moves about 0.3 Å inwards. At a charge of −2, one Zn atom nearby moves 1.7 Å towards the site, and then has 2 Zn at 2.40 to 2.53 Å, 1 Se at 2.68 Å and 1 Mg at 2.89 Å.", "These energies put the crystal 27 meV per atom above its competing phases of other formulas, which is within the functional's error, so it is taken as level with them, which narrows the chemical potentials' range or fixes them.", "At a charge of +1 the defect can capture an electron from the conduction-band bottom, which frees 1.78 eV. The atoms then move, by 14.5 amu^½ Å in mass-weighted distance, and give 1.29 eV to phonons, so the emission peaks at 0.49 eV. Of that relaxation, 0.11 eV is the correction for the cell's size, mostly for the ions' polarisation beyond it. The motion and its forces are only those within the cell. By the forces that set off that motion, the phonons' mean energy is 12 meV, and so the Huang–Rhys factor is 105. That makes the band 0.30 eV wide at half its height in the cold, and 0.61 eV at 300 K. The two states' parabolas cross 0.05 eV up, which is the classical barrier to capture without light. Any error in HSE06's gap passes into these energies. This capture is at the level (+1/0), 1.23 eV above the valence-band top and 1.78 eV below the conduction-band bottom. That isn't among the levels above, since the state at a charge of +1 misses being stable by 0.28 eV where it comes nearest. In that state, with one unpaired electron and 41% of the atoms' spin on one Mg and two Zn, its 3 nearest Zn (at first 2.47 Å away) move by 0.3 to 0.5 Å outwards, and its nearest Mg (at first 2.57 Å away) moves about 0.25 Å inwards. Stiff modes rule the phonons' mean energy, so the Huang–Rhys factor is a lower bound. By these energies so much of what the capture frees goes to phonons that it would hardly give light, so its peak and width are only for information. In our tests in GaN, this method's emission peaks were 0.15 to 0.9 eV too low.", "That near the conduction-band bottom, and at so high a charge, (0/−2) may not lie in the gap at all, given the error of the correction for the cell's size.", "With the Fermi level at the valence-band top, the formation energy is 16.25 eV at a charge of −4. By these runs that charge is never stable, and in a larger cell the defect may not keep it.", "With the Fermi level less than 0.36 eV above the valence-band top its energy is below zero, so it would form until it had pushed the Fermi level back.", "At a charge of −3, where it isn't stable, the last carriers may be the band's own, which only so small a cell holds near the defect. The size correction reaches 2.3 eV, so the energy at a charge of −3 is less sure. The level (0/−2) lies inside r²SCAN's own conduction band, and would leave the gap if it moved with that edge to HSE06's. Only the nearest neighbours are listed, so longer bonds may be left out. HSE06 often makes so wide a gap too narrow, by a few tenths of an eV or, in the widest, by over 2 eV, so levels may lie further from one edge or both than is given, and one just inside the true gap may be missed. The edges' error also passes into the formation energies of charged states, and of those with a shallow or localised carrier.", "Another form of this crystal is 3 meV per atom lower, so this one may be unstable to a distortion that this supercell can't hold."]}, "run_times": {"this_property": ["Our DFT code, r²SCAN single point, 2 runs (8 atoms): 9 s (54 k-points) and 15 s (192 k-points) on 4 vCPUs (AMD EPYC).", "Our DFT code, r²SCAN single point with band energies, 3 runs (8 atoms): from 8 s (54 k-points, bands at 4 k-points) to 15 s (108 k-points, bands at 4 k-points) on 4 vCPUs (AMD EPYC), summing to 37 s.", "Our DFT code, HSE06 single point (8 atoms, 54 k-points): 28 s on 16 vCPUs (AMD EPYC).", "Our DFT code, r²SCAN DFPT Γ-point phonons, permittivity and Born charges with their ground state (8 atoms, 90 k-points, further k-points of its own for the field's response): 63 s on 16 vCPUs (AMD EPYC).", "pydefect, finite-size charge corrections, 24 runs: 2 to 3 s each on 4 vCPUs, summing to 51 s.", "Its runs, timed or not, include those on the perfect crystal, and any on an element, but not those behind its hull of competing phases."]}}